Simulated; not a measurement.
{"material": "amorphous SiO₂/largely crystalline HfO₂ with an oxide layer of 50% Dy and 50% Mg", "family": "dipole layers between amorphous silica and largely crystalline hafnia", "design": {"dopant": "Mg", "codopant": "Dy", "share": 50}, "added_cations_1e14_per_cm2": {"Dy": 3.63, "Mg": 3.63}, "method": "Learned potentials made this structure. NEP89 quenched the two films, and PET-MAD relaxed them, and then, with every mass set to 25 u, melted the middle of the stack at 5000 K, held it at 3200 K for 4.5 ps, cooled it to 1400 K in 9 ps and then to 100 K, and relaxed it. r²SCAN in our DFT code at 500 eV (PAW, Γ point, dipole correction) then relaxed it for up to 12 steps, towards 0.12 eV/Å. Atoms tagged 0 stayed where the potentials put them, and those tagged 2 moved as one body. The undoped stacks' and crystalline oxides' values were calculated beforehand in our DFT code, with the same PAW files. A threshold shift is the vacuum step of a blank, which is the same stack with a layer of HfO₂, less this stack's. The learned potential is poor for open 4f shells, so it melted Y in place of Dy, and only the DFT relaxation tells the two apart. There Dy is trivalent, with its 4f electrons held in the core, so their levels are left out of the gap.", "check_against_measurements": "This method missed its check: for six elements, differences between mean shifts were 0.32 V off, where 0.25 was allowed and predicting no change gives 0.44. That supports a large change's direction, and not its size. The other quantities are unchecked. Measured with Dy alone, in other stacks: about −0.25 V from a 1 nm cap, of which an unknown share reached the interface (Van Elshocht et al., Journal of Vacuum Science and Technology B 27, 209, 2009).", "limits": "There is no silicon channel, gate metal or fixed charge, and the layer was put at the interface by hand. The potentials have no explicit long-range electrostatics. PET-MAD's energies favour large dipoles more than r²SCAN's do, so it probably exaggerates differences between layers. The slab's free faces can set its gap. The melt's height is fixed by an assumed volume for each oxide, which the added thickness mostly repeats.", "note": "This is one small glass. Its step scatters from glass to glass by 0.6 to 1.2 V, depending on the layer, so only the mean of many is a prediction. A state's shares are as our DFT code divides it among the atoms, and another division would give other shares.", "caution": "Some of these results are doubtful; see the notes after them.", "zero_of_the_shifts": "The blank only adds HfO₂ to HfO₂, which should shift nothing, yet its vacuum step lies 0.26 ± 0.05 V from that of the stack with no layer, for an unknown cause. So the zero of these shifts is unsure by about that much, and those from the blank were mostly more negative than the measured ones.", "threshold_shift_of_all_cells_V": {"mean": -0.388, "standard_error": 0.078, "cells": 128, "mean_from_the_stack_with_no_layer": -0.124}, "r2SCAN": {"vacuum_step_hafnia_less_silica_eV": -0.934, "slab_gap_eV": 4.405, "highest_filled_state_shares": {"O": 0.95, "Si": 0.0, "Hf": 0.05, "Mg": 0.0, "Dy": 0.0}, "lowest_empty_state_shares": {"O": 0.39, "Si": 0.0, "Hf": 0.61, "Mg": 0.0, "Dy": 0.0}, "threshold_shift_V": 0.16, "largest_force_left_eV_per_angstrom": 0.089, "dopants": {"Dy": {"effective_coordination_number": 5.44, "oxygen_bond_angstrom": 2.306, "share_of_its_oxygens_on_Si": 0.44, "share_of_its_oxygens_on_Hf": 0.61}, "Mg": {"effective_coordination_number": 4.8, "oxygen_bond_angstrom": 2.036, "share_of_its_oxygens_on_Si": 0.35, "share_of_its_oxygens_on_Hf": 0.7}}, "Si_O_Si_bridges": 43, "oxygens_on_one_Si": 10, "O_O_bonds": 0}, "structure_from_the_learned_potentials": {"cell_angstrom": [10.5, 10.5, 29.0], "elements": "O O O O O O Si O O O O Si O Si O O O O O O Si Si O O O Si O O Si Si O O Si O O O Si Si O O O Si O Si O Si O O O O O Si Si Si O O Si Si O Si O Si O Si O O O Si O O O Si O O O Hf O O O Hf Hf Hf O O O Hf Hf O O O O O O O O O O O Hf O O Hf O Hf O Hf O O Hf Hf O O Hf O O Hf Hf Hf O O O O O Hf Hf Hf O O O O O O Hf O O O Hf Hf O O Hf Hf O O O O Mg O Dy O Mg Dy Dy O Dy O O Mg O O O Mg", "tags": "100011010110110101000100011010111101001101001011100110001101101100100010121122221211212212122221111112212112212121122112222121111212211211122212111111111111111111", "positions_angstrom": [[9.796, 9.097, 12.704], [0.661, 9.747, 8.366], [6.392, 0.08, 6.101], [7.056, 6.276, 7.991], [9.509, 1.371, 11.947], [6.688, 4.443, 9.988], [3.548, 4.322, 8.612], [1.326, 0.706, 12.935], [1.014, 5.761, 5.743], [1.098, 9.439, 10.813], [6.673, 7.614, 13.417], [2.032, 4.522, 6.042], [4.443, 7.026, 11.971], [7.27, 9.359, 10.058], [0.21, 8.219, 6.248], [8.708, 2.2, 9.669], [8.786, 9.761, 7.091], [3.708, 5.36, 9.872], [6.623, 9.384, 8.515], [3.448, 2.837, 9.26], [7.683, 5.137, 8.922], [5.515, 8.194, 12.425], [4.848, 4.446, 7.643], [6.923, 8.059, 6.165], [3.56, 4.6, 5.39], [10.311, 6.126, 9.735], [5.141, 4.47, 11.993], [0.083, 6.417, 8.154], [1.492, 10.4, 9.593], [8.781, 2.547, 8.115], [8.849, 8.927, 10.166], [2.616, 5.247, 12.267], [4.162, 8.127, 16.171], [4.773, 9.415, 13.253], [0.452, 0.403, 5.987], [1.118, 3.087, 12.104], [10.4, 6.648, 6.544], [6.131, 1.59, 6.668], [0.69, 4.886, 10.347], [8.396, 8.456, 15.327], [1.228, 3.154, 5.593], [1.088, 4.674, 11.908], [7.602, 1.926, 7.227], [0.953, 1.858, 6.554], [0.149, 7.216, 10.858], [5.069, 4.354, 6.036], [8.744, 5.855, 9.895], [6.251, 8.54, 11.012], [7.095, 2.581, 11.804], [2.431, 1.623, 7.163], [10.278, 2.245, 7.608], [0.666, 1.601, 11.749], [8.135, 1.615, 11.048], [3.51, 1.493, 8.356], [5.62, 2.829, 5.716], [5.017, 1.381, 7.822], [7.124, 7.527, 14.976], [6.712, 4.169, 11.622], [8.871, 6.285, 6.058], [4.04, 5.536, 11.464], [1.001, 1.345, 10.183], [7.275, 6.494, 6.399], [7.517, 6.021, 15.428], [10.142, 8.714, 11.218], [2.263, 4.556, 7.654], [8.531, 4.134, 7.983], [7.249, 0.338, 10.707], [10.399, 9.663, 6.92], [6.222, 5.468, 5.644], [3.064, 0.186, 9.165], [3.919, 7.47, 17.607], [7.186, 9.444, 6.98], [9.598, 1.997, 14.725], [3.951, 10.239, 23.598], [2.39, 1.58, 17.738], [9.27, 7.595, 19.383], [9.188, 2.592, 21.596], [7.448, 7.799, 23.552], [7.454, 10.242, 23.6], [5.699, 3.84, 23.18], [5.556, 2.859, 19.356], [7.45, 1.181, 22.075], [6.15, 6.368, 17.968], [7.488, 1.253, 19.845], [3.949, 2.546, 23.547], [10.129, 8.522, 16.345], [3.954, 6.426, 22.074], [9.201, 0.062, 21.786], [1.112, 4.118, 15.867], [3.948, 4.989, 23.606], [0.44, 6.606, 20.03], [2.194, 2.586, 21.595], [0.454, 4.986, 23.61], [9.196, 7.84, 21.595], [5.703, 0.063, 21.783], [7.524, 3.755, 19.054], [5.406, 4.013, 17.579], [7.453, 7.002, 20.041], [2.131, 2.642, 19.473], [8.595, 9.07, 18.115], [0.397, 3.538, 18.589], [5.703, 9.091, 23.172], [5.696, 2.589, 21.592], [4.92, 3.014, 15.8], [7.449, 4.991, 23.61], [9.178, 2.505, 19.427], [5.499, 1.515, 17.842], [0.444, 2.544, 23.551], [9.198, 3.841, 23.185], [5.647, 7.632, 19.364], [5.702, 5.31, 21.79], [5.706, 9.525, 18.678], [7.451, 6.429, 22.08], [3.982, 6.619, 19.949], [3.932, 1.379, 19.937], [2.204, 9.088, 23.173], [0.454, 6.423, 22.078], [7.323, 0.124, 18.022], [7.078, 0.392, 16.069], [2.21, 7.835, 21.588], [7.443, 2.548, 23.553], [3.958, 7.797, 23.546], [9.202, 5.314, 21.798], [2.161, 7.496, 19.25], [3.95, 1.177, 22.073], [0.275, 5.269, 17.337], [2.07, 5.78, 18.043], [3.867, 4.535, 15.31], [0.42, 1.479, 20.008], [0.459, 7.794, 23.545], [0.514, 8.235, 18.148], [2.202, 5.308, 21.788], [9.202, 9.092, 23.178], [0.617, 10.034, 15.456], [9.018, 1.474, 17.671], [0.452, 10.235, 23.603], [7.324, 4.921, 17.249], [3.855, 0.157, 18.251], [3.761, 3.851, 19.439], [2.199, 0.06, 21.784], [0.45, 1.176, 22.077], [2.2, 3.84, 23.18], [2.887, 9.34, 19.241], [5.703, 7.838, 21.588], [7.749, 4.902, 12.572], [5.766, 8.166, 15.725], [9.999, 0.201, 13.793], [9.015, 6.152, 18.011], [8.945, 4.498, 14.276], [3.916, 9.767, 16.295], [4.044, 5.412, 18.113], [0.445, 2.146, 16.452], [2.14, 5.687, 14.655], [0.295, 5.246, 13.194], [2.773, 10.16, 14.232], [3.125, 7.722, 14.997], [0.33, 6.728, 15.799], [5.598, 10.314, 14.979], [9.115, 4.009, 16.574], [4.257, 1.347, 14.831], [6.822, 3.43, 15.448], [8.084, 2.036, 15.901]]}, "structure_after_r2SCAN": {"cell_angstrom": [10.5, 10.5, 29.0], "elements": "O O O O O O Si O O O O Si O Si O O O O O O Si Si O O O Si O O Si Si O O Si O O O Si Si O O O Si O Si O Si O O O O O Si Si Si O O Si Si O Si O Si O Si O O O Si O O O Si O O O Hf O O O Hf Hf Hf O O O Hf Hf O O O O O O O O O O O Hf O O Hf O Hf O Hf O O Hf Hf O O Hf O O Hf Hf Hf O O O O O Hf Hf Hf O O O O O O Hf O O O Hf Hf O O Hf Hf O O O O Mg O Dy O Mg Dy Dy O Dy O O Mg O O O Mg", "tags": "100011010110110101000100011010111101001101001011100110001101101100100010121122221211212212122221111112212112212121122112222121111212211211122212111111111111111111", "positions_angstrom": [[9.773, 8.938, 12.66], [0.661, 9.747, 8.366], [6.392, 0.08, 6.101], [7.056, 6.276, 7.991], [9.336, 1.192, 11.829], [6.645, 4.418, 9.919], [3.548, 4.322, 8.612], [1.092, 0.684, 12.897], [1.014, 5.761, 5.743], [1.089, 9.417, 10.81], [6.456, 7.385, 13.148], [2.032, 4.522, 6.042], [4.19, 6.975, 11.823], [7.232, 9.248, 10.035], [0.21, 8.219, 6.248], [8.609, 2.109, 9.632], [8.786, 9.761, 7.091], [3.653, 5.362, 9.834], [6.623, 9.384, 8.515], [3.448, 2.837, 9.26], [7.683, 5.137, 8.922], [5.338, 8.065, 12.199], [4.848, 4.446, 7.643], [6.923, 8.059, 6.165], [3.56, 4.6, 5.39], [10.305, 6.079, 9.702], [5.108, 4.468, 11.952], [0.083, 6.417, 8.154], [1.49, 10.39, 9.594], [8.781, 2.547, 8.115], [8.825, 8.858, 10.136], [2.555, 4.987, 12.215], [3.838, 7.928, 15.808], [4.608, 9.314, 12.964], [0.452, 0.403, 5.987], [0.718, 3.063, 12.106], [10.4, 6.648, 6.544], [6.131, 1.59, 6.668], [0.679, 4.814, 10.243], [8.031, 8.289, 15.071], [1.228, 3.154, 5.593], [0.991, 4.614, 11.819], [7.602, 1.926, 7.227], [0.953, 1.858, 6.554], [0.21, 7.178, 10.782], [5.069, 4.354, 6.036], [8.738, 5.842, 9.906], [6.153, 8.349, 10.823], [6.894, 2.483, 11.669], [2.431, 1.623, 7.163], [10.278, 2.245, 7.608], [0.46, 1.551, 11.7], [7.968, 1.516, 10.976], [3.51, 1.493, 8.356], [5.62, 2.829, 5.716], [5.017, 1.381, 7.822], [6.826, 7.285, 14.717], [6.65, 4.1, 11.539], [8.871, 6.285, 6.058], [3.932, 5.44, 11.429], [0.953, 1.326, 10.169], [7.275, 6.494, 6.399], [7.237, 5.788, 15.148], [10.134, 8.634, 11.164], [2.263, 4.556, 7.654], [8.531, 4.134, 7.983], [7.123, 0.189, 10.75], [10.399, 9.663, 6.92], [6.222, 5.468, 5.644], [3.064, 0.186, 9.165], [3.489, 7.236, 17.199], [7.186, 9.444, 6.98], [9.231, 1.9, 14.435], [3.463, 9.938, 23.211], [1.994, 1.286, 17.364], [8.792, 7.365, 19.054], [8.699, 2.291, 21.21], [6.959, 7.498, 23.166], [6.965, 9.94, 23.214], [5.21, 3.539, 22.794], [5.124, 2.604, 19.035], [6.962, 0.88, 21.689], [5.708, 6.187, 17.554], [7.0, 1.002, 19.453], [3.461, 2.245, 23.161], [9.733, 8.373, 16.099], [3.465, 6.125, 21.688], [8.712, -0.239, 21.4], [0.522, 3.934, 15.522], [3.46, 4.688, 23.219], [-0.049, 6.265, 19.618], [1.705, 2.285, 21.208], [-0.034, 4.685, 23.223], [8.707, 7.539, 21.208], [5.214, -0.238, 21.396], [7.12, 3.525, 18.788], [5.056, 3.803, 17.397], [6.957, 6.775, 19.661], [1.7, 2.324, 19.111], [8.196, 8.857, 17.763], [0.001, 3.273, 18.274], [5.215, 8.79, 22.786], [5.208, 2.288, 21.206], [4.496, 2.703, 15.671], [6.96, 4.69, 23.223], [8.73, 2.261, 19.067], [5.016, 1.313, 17.431], [-0.044, 2.243, 23.164], [8.709, 3.54, 22.798], [5.139, 7.385, 18.963], [5.214, 5.009, 21.404], [5.31, 9.29, 18.275], [6.962, 6.128, 21.694], [3.513, 6.303, 19.55], [3.501, 1.082, 19.572], [1.716, 8.787, 22.786], [-0.034, 6.122, 21.691], [6.927, -0.108, 17.641], [6.742, 0.245, 15.71], [1.721, 7.534, 21.202], [6.955, 2.246, 23.166], [3.469, 7.496, 23.159], [8.714, 5.012, 21.411], [1.708, 7.22, 18.906], [3.462, 0.876, 21.686], [-0.221, 5.027, 17.115], [1.625, 5.592, 17.594], [3.369, 4.296, 15.487], [-0.053, 1.177, 19.631], [-0.029, 7.493, 23.158], [0.084, 8.065, 17.909], [1.714, 5.007, 21.401], [8.713, 8.791, 22.791], [0.178, 9.973, 15.353], [8.619, 1.225, 17.331], [-0.036, 9.934, 23.217], [6.882, 4.702, 16.943], [3.455, -0.129, 17.904], [3.266, 3.551, 19.049], [1.71, -0.241, 21.397], [-0.039, 0.875, 21.691], [1.712, 3.538, 22.794], [2.582, 9.004, 18.918], [5.215, 7.537, 21.202], [7.784, 4.729, 12.431], [5.43, 7.904, 15.398], [9.721, 0.096, 13.644], [8.536, 5.939, 17.698], [8.983, 4.389, 14.148], [3.614, 9.564, 15.942], [3.566, 5.114, 17.591], [0.049, 1.85, 16.175], [1.791, 5.559, 14.644], [0.206, 5.338, 13.019], [2.548, 9.945, 13.894], [2.793, 7.593, 14.612], [-0.134, 6.525, 15.576], [5.304, 10.174, 14.637], [8.659, 3.746, 16.357], [3.901, 1.146, 14.506], [6.311, 3.231, 15.244], [7.692, 1.935, 15.574]]}, "notes_on_the_results": {"known_limit": "Where our DFT code holds a lanthanide's 4f shell in the core, it uses pslibrary's PAW files with an added f projector. That projector was set by agreement with VASP, so a repeat in VASP isn't wholly independent. "}, "run_times": ["melt and quench of 2 cells with the learned potential PET-MAD, 64 runs (162 atoms): 2,444 to 7,464 s each on 4 vCPUs (AMD EPYC, Intel Xeon).", "r²SCAN relaxation in our DFT code, 128 runs (162 atoms): 111 to 1,557 s each on 16 vCPUs (AMD EPYC, Intel Xeon).", "HSE06 single point in our DFT code, 4 runs (162 atoms): 434 to 1,188 s each on 16 vCPUs (AMD EPYC, Intel Xeon)."]}